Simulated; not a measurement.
{"formula": "C28H18N4O8Zn2", "space_group": "P-1", "property": "Bader charges", "method": {"name": "r²SCAN+rVV10, with Bader's analysis of the density", "program": "our DFT code", "known_error": "In our tests on over 100 crystals, our DFT code's and VASP's mean charges of an element differed by 0.01 e in the median, and by about 0.3 e at most, in perchlorates, where our DFT code's match a calculation with all the electrons."}, "notes": ["Sites are numbered by element in the order of the structure's list, and are given only where an element's atoms differ by 0.05 e or more.", "A Bader charge is not an oxidation state: in a salt it's usually smaller, and in an alloy it also counts how the atoms share the space.", "Our own script averages the atoms' charges, and gives any maximum of the density on a bond between two like atoms of a non-metal or metalloid to those atoms.", "The remaining notes are on the crystal's structure and ground state.", "The gap in r²SCAN+rVV10 is typically 20 to 30% too narrow, by our tests."], "caution": "The crystal's structure or ground state is in some doubt; see the notes after the results.", "structure": {"cell": {"a": 6.819, "b": 7.953, "c": 11.539, "alpha": 100.33, "beta": 96.25, "gamma": 97.45}, "sites": [["N", "2i", 0.1418, 0.394, 0.3458], ["N", "2i", 0.1293, 0.5855, 0.7683], ["H", "2i", 0.0732, 0.641, 0.3168], ["H", "2i", 0.0958, 0.1163, 0.33], ["H", "2i", 0.0717, 0.7348, 0.0709], ["H", "2i", 0.1356, 0.9965, 0.4838], ["H", "2i", 0.204, 0.6407, 0.5383], ["H", "2i", 0.244, 0.8571, 0.8132], ["H", "2i", 0.2852, 0.8494, 0.3144], ["H", "2i", 0.3345, -0.0061, 0.1056], ["H", "2i", 0.479, 0.2642, 0.3242], ["Zn", "2i", 0.342, 0.4881, 0.853], ["C", "2i", 0.0336, 0.5026, 0.2994], ["C", "2i", 0.0414, 0.2276, 0.3054], ["C", "2i", 0.0413, 0.8518, 0.0413], ["C", "2i", 0.1269, 0.7574, 0.7646], ["C", "2i", 0.1467, 0.144, 0.0187], ["C", "2i", 0.1876, -0.0045, 0.0597], ["C", "2i", 0.3008, 0.3009, 0.0432], ["C", "2i", 0.2953, 0.998, 0.4908], ["C", "2i", 0.324, 0.4463, 0.4243], ["C", "2i", 0.3342, 0.5799, 0.5217], ["C", "2i", 0.3262, 0.1899, 0.6911], ["C", "2i", 0.3784, 0.9151, 0.3961], ["C", "2i", 0.416, 0.0848, 0.5951], ["C", "2i", 0.4885, 0.3656, 0.4019], ["O", "2i", 0.1429, 0.1718, 0.6907], ["O", "2i", 0.2643, 0.4319, 1.0012], ["O", "2i", 0.4614, 0.2976, 0.1084], ["O", "2i", 0.4536, 0.301, 0.7674]], "relaxed_in": "r²SCAN+rVV10", "starting_structure": "a measured one from the Crystallography Open Database"}, "values": {"mean_charges_e": {"N": -1.36, "H": 0.11, "Zn": 1.36, "C": 0.39, "O": -1.26}, "charges_of_unlike_sites_e": {"H1": 0.18, "H2": 0.15, "H3": 0.1, "H4": 0.08, "H5": 0.08, "H6": 0.12, "H7": 0.07, "H8": 0.08, "H9": 0.1, "C1": 1.07, "C2": 0.35, "C3": -0.01, "C4": 0.44, "C5": -0.02, "C6": -0.03, "C7": 1.69, "C8": -0.04, "C9": 0.34, "C10": 0.01, "C11": 1.71, "C12": -0.04, "C13": -0.03, "C14": 0.01}, "mean_basin_volumes_Å3": {"N": 12.7, "H": 6.2, "Zn": 10.9, "C": 9.7, "O": 17.5}}, "ground_state": {"method": "r²SCAN+rVV10", "program": "our DFT code", "energy_above_hull_meV_per_atom": 201, "magnetic_order": "none"}, "notes_on_the_results": {"notes": ["The remaining notes are on the crystal's structure and ground state.", "Its volume ends 5% smaller than in the measured structure from which it began."]}, "run_times": {"this_property": ["Our DFT code, r²SCAN+rVV10 single point with Bader charges (60 atoms, 72 k-points): 78 s on 16 vCPUs (AMD EPYC)."]}}